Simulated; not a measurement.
{"formula": "C12H7BrCl2O3S", "space_group": "P-1", "property": "electric field gradients and quadrupole couplings", "method": {"name": "r²SCAN+rVV10", "program": "dft", "known_error": "In our tests on 74 crystals, 83 quadrupole couplings of various elements lay typically 10% from the measured ones, and within 25% four times in five, though small ones can be far off."}, "notes": ["The gradients are for atoms at rest. Vzz is the tensor's principal value of largest size. A coupling is the size of eQVzz/h, for the isotope's tabulated quadrupole moment Q (Stone, IAEA, INDC(NDS)-0833, 2021). A site's number counts its element's sites in the structure's order.", "Our tests had no ²H. Where water or a CH₃, NH₃ or NH₄ group turns, a measured coupling is an average, and can be far smaller.", "The remaining notes are on the crystal's structure and ground state.", "In a crystal of molecules, the gap in r²SCAN+rVV10 was typically 35 to 45% narrower than by G₀W₀ in our tests."], "caution": "Some of these results are doubtful; see the notes after them.", "values": {"sites": {"C1": {"Vzz_1e21_V_per_m2": -3.62, "asymmetry": 0.28}, "C2": {"Vzz_1e21_V_per_m2": 3.14, "asymmetry": 0.2}, "C3": {"Vzz_1e21_V_per_m2": 2.76, "asymmetry": 0.26}, "C4": {"Vzz_1e21_V_per_m2": 2.72, "asymmetry": 0.24}, "C5": {"Vzz_1e21_V_per_m2": -2.14, "asymmetry": 0.42}, "C6": {"Vzz_1e21_V_per_m2": -3.32, "asymmetry": 0.62}, "C7": {"Vzz_1e21_V_per_m2": 2.41, "asymmetry": 0.17}, "C8": {"Vzz_1e21_V_per_m2": 3.2, "asymmetry": 0.21}, "C9": {"Vzz_1e21_V_per_m2": 2.23, "asymmetry": 0.41}, "C10": {"Vzz_1e21_V_per_m2": 2.63, "asymmetry": 0.23}, "C11": {"Vzz_1e21_V_per_m2": -3.09, "asymmetry": 0.86}, "C12": {"Vzz_1e21_V_per_m2": 3.41, "asymmetry": 0.81}, "H1": {"Vzz_1e21_V_per_m2": 2.84, "asymmetry": 0.06, "isotope": "2H", "quadrupole_coupling_size_MHz": 0.196, "highest_NQR_line_MHz": 0.15}, "H2": {"Vzz_1e21_V_per_m2": 2.91, "asymmetry": 0.07, "isotope": "2H", "quadrupole_coupling_size_MHz": 0.201, "highest_NQR_line_MHz": 0.154}, "H3": {"Vzz_1e21_V_per_m2": 2.83, "asymmetry": 0.07, "isotope": "2H", "quadrupole_coupling_size_MHz": 0.196, "highest_NQR_line_MHz": 0.15}, "H4": {"Vzz_1e21_V_per_m2": 2.88, "asymmetry": 0.06, "isotope": "2H", "quadrupole_coupling_size_MHz": 0.199, "highest_NQR_line_MHz": 0.152}, "H5": {"Vzz_1e21_V_per_m2": 2.83, "asymmetry": 0.07, "isotope": "2H", "quadrupole_coupling_size_MHz": 0.195, "highest_NQR_line_MHz": 0.15}, "H6": {"Vzz_1e21_V_per_m2": 2.86, "asymmetry": 0.07, "isotope": "2H", "quadrupole_coupling_size_MHz": 0.198, "highest_NQR_line_MHz": 0.152}, "H7": {"Vzz_1e21_V_per_m2": 2.84, "asymmetry": 0.05, "isotope": "2H", "quadrupole_coupling_size_MHz": 0.196, "highest_NQR_line_MHz": 0.15}, "O1": {"Vzz_1e21_V_per_m2": 11.0, "asymmetry": 0.19, "isotope": "17O", "quadrupole_coupling_size_MHz": 6.8, "highest_NQR_line_MHz": 2.03}, "O2": {"Vzz_1e21_V_per_m2": 16.7, "asymmetry": 0.95, "isotope": "17O", "quadrupole_coupling_size_MHz": 10.3, "highest_NQR_line_MHz": 2.76}, "O3": {"Vzz_1e21_V_per_m2": 11.6, "asymmetry": 0.07, "isotope": "17O", "quadrupole_coupling_size_MHz": 7.16, "highest_NQR_line_MHz": 2.15}, "S": {"Vzz_1e21_V_per_m2": 8.49, "asymmetry": 0.05, "isotope": "33S", "quadrupole_coupling_size_MHz": 14.3, "highest_NQR_line_MHz": 7.13}, "Br": {"Vzz_1e21_V_per_m2": 75.0, "asymmetry": 0.11, "isotope": "79Br", "quadrupole_coupling_size_MHz": 560, "highest_NQR_line_MHz": 281}, "Cl1": {"Vzz_1e21_V_per_m2": 35.9, "asymmetry": 0.13, "Vzz_axis": "towards a neighbouring C", "isotope": "35Cl", "quadrupole_coupling_size_MHz": 71.0, "highest_NQR_line_MHz": 35.6}, "Cl2": {"Vzz_1e21_V_per_m2": 36.3, "asymmetry": 0.14, "Vzz_axis": "towards a neighbouring C", "isotope": "35Cl", "quadrupole_coupling_size_MHz": 71.7, "highest_NQR_line_MHz": 35.9}}}, "structure": {"cell": {"a": 7.178, "b": 8.354, "c": 10.984, "alpha": 95.35, "beta": 98.42, "gamma": 95.88}, "sites": [["C", "2i", 0.0009, 0.2246, 0.4715], ["C", "2i", 0.0283, 0.0937, 0.2729], ["C", "2i", 0.0813, 0.8329, 0.6491], ["C", "2i", 0.1884, 0.2086, 0.5172], ["C", "2i", 0.2166, 0.0786, 0.3181], ["C", "2i", 0.2294, 0.4611, 0.9575], ["C", "2i", 0.2296, 0.3028, 0.906], ["C", "2i", 0.2977, 0.135, 0.4395], ["C", "2i", 0.3064, 0.5123, 0.08], ["C", "2i", 0.3109, 0.1936, 0.9789], ["C", "2i", 0.3845, 0.4012, 0.1523], ["C", "2i", 0.3871, 0.2422, 0.1018], ["H", "2i", 0.0308, 0.9511, 0.8221], ["H", "2i", 0.1683, 0.2661, 0.8102], ["H", "2i", 0.2278, 0.8199, 0.6822], ["H", "2i", 0.2499, 0.2528, 0.6117], ["H", "2i", 0.305, 0.6362, 0.1182], ["H", "2i", 0.3176, 0.0702, 0.9413], ["H", "2i", 0.4444, 0.1227, 0.4736], ["O", "2i", 0.2305, 0.9009, 0.1134], ["O", "2i", 0.4786, 0.1368, 0.1741], ["O", "2i", 0.4972, 0.9083, 0.2873], ["S", "2i", 0.3534, 0.9858, 0.2192], ["Br", "2i", 0.1483, 0.6705, 0.4246], ["Cl", "2i", 0.1343, 0.5998, 0.8663], ["Cl", "2i", 0.4839, 0.4619, 0.3045]], "relaxed_in": "r²SCAN+rVV10", "starting_structure": "a measured one from the Crystallography Open Database"}, "ground_state": {"method": "r²SCAN+rVV10", "program": "dft", "energy_above_hull_meV_per_atom": 291, "magnetic_order": "none"}, "notes_on_the_results": {"notes": ["By Löwdin's projections, Cl1's p orbital along the axis of Vzz holds 1.26 electrons, and the two across it 1.94 each on average; Cl2's p orbital along the axis of Vzz holds 1.26 electrons, and the two across it 1.93 each on average. These counts move charge from anions to cations, so they compare only between sites with like neighbours, and to about 0.03 electron. In our tests such counts followed large changes of a gradient, but not always those of about 10%.", "Where the asymmetry is near 1, Vzz's sign and axis say little."]}, "run_times": {"this_property": ["r²SCAN+rVV10 single point with electric field gradients (52 atoms, 72 k-points): 45 s on 16 vCPUs (Intel Xeon).", "r²SCAN+rVV10 single point (52 atoms, 72 k-points): 28 s on 16 vCPUs (AMD EPYC).", "Together these used 19 vCPU-minutes."]}}